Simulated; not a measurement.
{"formula": "Pt2PdIn", "space_group": "P4/mmm", "property": "plasma frequency and Fermi velocity", "method": {"name": "r²SCAN", "program": "The DFT code and BoltzTraP2 26.3.1", "known_error": "In our tests on 28 metals, its plasma frequencies missed the measured ones by 13% in the median and were mostly too high, most of all in the magnets Fe and FeSn, at 1.7 and 2.6 times the measured."}, "notes": ["BoltzTraP2 interpolated the bands from 693 irreducible k-points. The sums over the Fermi surface are at 300 K, without spin–orbit coupling. The plasma frequency is Drude's, unscreened. All electrons are taken to have one mean free path λ, which isn't calculated. Correlations that make electrons heavier are left out."], "structure": {"cell": {"a": 3.988, "c": 4.052}, "sites": [["Pt", "2e", 0, 0.5, 0.5], ["Pd", "1a", 0, 0, 0], ["In", "1c", 0.5, 0.5, 0]], "relaxed_in": "r²SCAN", "starting_structure": "a calculated one from the Alexandria database"}, "values": {"plasma_frequency_eV": 4.83, "rms_fermi_velocity_1e5_m_per_s": 4.08, "resistivity_times_mean_free_path_1e-16_ohm_m2": 9.75, "lowest_plasma_frequency_eV": 4.49, "highest_plasma_frequency_eV": 4.99, "resistivity_times_mean_free_path_along_best_axis_1e-16_ohm_m2": 9.39, "resistivity_times_mean_free_path_along_worst_axis_1e-16_ohm_m2": 10.5}, "ground_state": {"method": "r²SCAN", "program": "dft", "energy_above_hull_meV_per_atom": 5, "magnetic_order": "none"}, "notes_on_the_results": {"notes": ["The plasma frequency is 4.99 eV in the ab plane and 4.49 along c, with a root mean square of 4.83. On their own k-mesh, these sums have 0.86 states per eV and atom at the Fermi level.", "The resistivity times λ is 9.39 × 10⁻¹⁶ Ω m² in the ab plane and 10.5 along c, with a harmonic mean of 9.75."]}, "run_times": {"this_property": ["r²SCAN single point with band energies, 5 runs (4 atoms, 686 k-points): from 9 s (bands at 115 k-points) to 23 s (bands at 693 k-points) on 4 vCPUs (AMD EPYC), summing to 73 s.", "BoltzTraP2, band interpolation and Boltzmann transport, 3 runs (4 atoms, 7 bands): from 10 s (115 irreducible k-points) to 21 s (693 irreducible k-points) on 4 vCPUs (AMD EPYC), summing to 43 s.", "Together these used 7.7 vCPU-minutes."]}}